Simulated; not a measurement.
{"formula": "V2Ru", "space_group": "C2/m", "property": "electric field gradients and quadrupole couplings", "method": {"name": "r²SCAN", "program": "dft", "known_error": "In our tests on 74 crystals, 83 quadrupole couplings of various elements lay typically 10% from the measured ones, and within 25% four times in five, though small ones can be far off."}, "notes": ["The gradients are for atoms at rest. Vzz is the tensor's principal value of largest size. A coupling is the size of eQVzz/h, for the isotope's tabulated quadrupole moment Q (Stone, IAEA, INDC(NDS)-0833, 2021). A site's number counts its element's sites in the structure's order."], "caution": "Some of these results are doubtful; see the notes after them.", "values": {"sites": {"V1": {"Vzz_1e21_V_per_m2": 0.56, "asymmetry": 0.34, "Vzz_axis": "at 17° to its shortest bond (to V)", "isotope": "51V", "quadrupole_coupling_size_MHz": 0.704, "highest_NQR_line_MHz": 0.149}, "V2": {"Vzz_1e21_V_per_m2": 1.01, "asymmetry": 0.12, "Vzz_axis": "at 63° to its shortest bond (to Ru)", "isotope": "51V", "quadrupole_coupling_size_MHz": 1.27, "highest_NQR_line_MHz": 0.272}, "Ru": {"Vzz_1e21_V_per_m2": 2.57, "asymmetry": 0.67, "isotope": "101Ru", "quadrupole_coupling_size_MHz": 28.6, "highest_NQR_line_MHz": 8.0}}}, "structure": {"cell": {"a": 8.985, "b": 4.183, "c": 5.121, "beta": 124.49}, "sites": [["V", "4i", 0.002, 0, 0.251], ["V", "4i", 0.3384, 0, 0.252], ["Ru", "4i", 0.3255, 0, 0.7454]], "relaxed_in": "r²SCAN", "starting_structure": "a calculated one from the Alexandria database"}, "ground_state": {"method": "r²SCAN", "program": "dft", "energy_above_hull_meV_per_atom": 47, "magnetic_order": "none"}, "notes_on_the_results": {"notes": ["By Löwdin's projections, V1's d orbitals hold 3.96 electrons, and dxy + dx²−y² − (dxz + dyz)/2 − dz² is −0.08, with z along the axis of Vzz; V2's d orbitals hold 3.92 electrons, and dxy + dx²−y² − (dxz + dyz)/2 − dz² is −0.01, with z along the axis of Vzz. These counts move charge from anions to cations, so they compare only between sites with like neighbours, and to about 0.03 electron. A positive imbalance makes Vzz more positive, but uneven p orbitals, which aren't counted, often outweigh it.", "At Ru, a coarser mesh of k-points may change the gradient by up to a quarter, or by 0.04 × 10²¹ V/m² where it is small.", "The remaining notes are on the crystal's structure and ground state.", "The crystal lies 47 meV per atom above another structure of this formula, one from OQMD in space group I4/mmm."]}, "run_times": {"this_property": ["r²SCAN single point with electric field gradients, 2 runs (6 atoms): 20 s (2,880 k-points) and 63 s (5,120 k-points) on 16 vCPUs (Intel Xeon).", "r²SCAN single point (6 atoms, 1,152 k-points): 50 s on 4 vCPUs (Intel Xeon).", "Together these used 25 vCPU-minutes."]}}